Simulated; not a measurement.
{"formula": "Na3CeF7", "space_group": "Cm", "property": "Bader charges", "method": {"name": "r²SCAN, with Bader's analysis of the density", "program": "our DFT code", "known_error": "In our tests on over 100 crystals, our DFT code's and VASP's mean charges of an element differed by 0.01 e in the median, and by about 0.3 e at most, in perchlorates, where our DFT code's match a calculation with all the electrons."}, "notes": ["A Bader charge is not an oxidation state: in a salt it's usually smaller, and in an alloy it also counts how the atoms share the space.", "Our own script averages the atoms' charges, and gives any maximum of the density on a bond between two like atoms of a non-metal or metalloid to those atoms.", "The remaining notes are on the crystal's structure and ground state.", "The gap of a halide in r²SCAN is typically 25 to 35% too narrow, by our tests."], "structure": {"cell": {"a": 8.163, "b": 7.467, "c": 6.902, "beta": 128.79}, "sites": [["Na", "2a", 0, 0, 0], ["Na", "4b", -0.0077, 0.2746, 0.5593], ["Ce", "2a", 0.4547, 0, 0.0035], ["F", "2a", 0.1026, 0, 0.7608], ["F", "2a", 0.3926, 0, 0.2763], ["F", "2a", 0.6548, 0, 0.8825], ["F", "4b", 0.1468, 0.2761, 0.2444], ["F", "4b", 0.3402, 0.2354, 0.7524]], "relaxed_in": "r²SCAN", "starting_structure": "a calculated one from the Materials Project"}, "values": {"mean_charges_e": {"Na": 0.91, "Ce": 2.64, "F": -0.77}, "mean_basin_volumes_Å3": {"Na": 8.6, "Ce": 15.4, "F": 16.6}}, "ground_state": {"method": "r²SCAN", "program": "our DFT code", "energy_above_hull_meV_per_atom": 25, "magnetic_order": "none"}, "notes_on_the_results": {"notes": ["The basins leave out 4% of the cell, where the density is under 0.001 electrons per bohr³."]}, "run_times": {"this_property": ["Our DFT code, r²SCAN single point with Bader charges (11 atoms, 245 k-points): 28 s on 4 vCPUs (AMD EPYC)."]}}